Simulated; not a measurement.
{"formula": "Rb2LiSbBr6", "space_group": "Fm-3m", "property": "orbital make-up of the electronic states", "method": {"name": "r²SCAN+rVV10, with Löwdin's projections of the states", "program": "our DFT code", "known_error": "In our tests on 61 crystals, our DFT code and VASP agreed within 0.05 eV on a centre and 1 point on a share nine times in ten, but another choice of orbitals often changes a share by 10 to 60% of itself, and typically moves a centre by 0.1 eV, or by 0.3 for an early metal's d and 0.7 for a metal's p."}, "notes": ["Our DFT code projects the states on free atoms' orbitals, made orthogonal by Löwdin's method, and our own script averages over energy, so counts and shares are approximate.", "A shell's centre is the mean energy of the middle 80% of its filled states, over all its element's atoms, and its marks are the means around their 10% and 90% points. Its count includes its share of the bonds, so a formally empty shell has one too.", "Energies are from the valence-band top, and states are counted down to −17 eV. A shell may have gaps between its marks, so its centre is a mean and needn't be a level. Weight in a distant band can pull a mark far out, and the centre too.", "The shares of the highest filled and the lowest empty state are means over any states that are degenerate with them. Those within 0.3 eV can differ, since a flatter band nearby can outweigh that state.", "The rest of the states lies in shells that aren't named, such as most elements' outer s, or in no orbital, as between the atoms. Most metals' empty p shells aren't projected on, so their neighbours' counts and shares take in part of that weight.", "These states are calculated without spin–orbit coupling, which would split Br 4p, Rb 4p and Sb 5p.", "The remaining notes are on the crystal's structure and ground state.", "The gap of a halide in r²SCAN+rVV10 is typically 25 to 35% too narrow, by our tests."], "values": {"filled_shells": {"Rb 4p": {"electrons_per_atom": 6.0, "centre_eV": -10.2, "lower_mark_eV": -10.2, "upper_mark_eV": -10.2}, "Sb 5s": {"electrons_per_atom": 2.0, "centre_eV": -7.52, "lower_mark_eV": -11.9, "upper_mark_eV": -0.3}, "Sb 5p": {"electrons_per_atom": 2.1, "centre_eV": null, "lower_mark_eV": null, "upper_mark_eV": -3.4}, "Br 4p": {"electrons_per_atom": 5.6, "centre_eV": -2.05, "lower_mark_eV": -3.8, "upper_mark_eV": -1.0}}, "shares_within_0.3_eV_of_the_valence_band_top_percent": {"Br 4p": 76, "Sb 5s": 21, "the rest": 2}, "shares_within_0.3_eV_of_the_conduction_band_bottom_percent": {"Sb 5p": 60, "Br 4p": 19, "the rest": 21}, "shares_of_the_highest_filled_state_percent": {"Br 4p": 77, "Sb 5s": 21, "the rest": 2}, "shares_of_the_lowest_empty_state_percent": {"Sb 5p": 61, "Br 4p": 14, "the rest": 25}}, "structure": {"cell": {"a": 10.886}, "sites": [["Rb", "8c", 0.25, 0.25, 0.25], ["Li", "4a", 0, 0, 0], ["Sb", "4b", 0.5, 0.5, 0.5], ["Br", "24e", 0.2452, 0, 0]], "relaxed_in": "r²SCAN+rVV10", "starting_structure": "a calculated one from the Alexandria database"}, "ground_state": {"method": "r²SCAN+rVV10", "program": "our DFT code", "energy_above_hull_meV_per_atom": 27, "magnetic_order": "none"}, "notes_on_the_results": {"notes": ["Part of Sb 5p lies far down, among the s bands, which pull its lower mark down to −13.9 eV, and can pull its centre too, which comes out at −4.99 eV, so neither is given as a value.", "The highest energy at which Rb 4p holds most of the states is −10.18 eV, and the next band begins 1.15 eV above that."]}, "run_times": {"this_property": ["Our DFT code, r²SCAN+rVV10 single point with density of states (10 atoms, 4×4×4 k-mesh, 9×9×9 k-mesh for the density of states): 9 s on 16 vCPUs (Intel Xeon)."]}}